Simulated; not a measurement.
{"formula": "Na2ZrGe2O7", "space_group": "P-1", "property": "lattice thermal conductivity", "of": {"temperature_K": 300}, "method": {"name": "the phonons' Boltzmann equation with three-phonon, four-phonon and isotope scattering, and wave-like tunnelling between branches, on forces from r²SCAN", "program": "The DFT code, phono3py 4.13 and FourPhonon 1.3, with our own scripts for the force constants", "known_error": "In our test of r²SCAN near 300 K on 7 crystals with such strongly damped phonons, it was typically a factor of 1.4 from the measured value, and mostly too low."}, "notes": ["The crystal is taken as perfectly ordered, and any mixing of its elements on one kind of site, as in a solid solution, would usually lower the conductivity, and greatly if their masses differ widely.", "The conductivity is a mean over directions, for the perfect lattice as it is at 0 K, whether or not that survives to this temperature.", "The force constants were fitted to the forces in 142 randomly displaced supercells, with Born charges found by perturbation theory with r²SCAN.", "The strongest bonds set the cubic forces' share, which says little of a loosely held atom.", "The carriers' medians are weighted by the heat that each mode carries, and that of the free path needn't be the product of the other two. These medians follow whichever modes still carry the heat, so more scattering can raise them.", "Branches are counted from the lowest at each wavevector.", "The phonons' mesh has 245 wavevectors, and a listed mode's share of the heat is that of all its equivalent wavevectors together. The modes nearest Γ also stand for the longer waves that the mesh misses, so their shares, and those of the lowest frequencies, depend on the mesh. The four-phonon rates are sampled at random, so the lifetime and share of a mode that is scattered mostly that way can be far off.", "Tunnelling between branches is in the conductivity, and is left out of the shares of the heat and of the medians.", "An element's sites are numbered in the order in which the structure lists them.", "Wavevectors q are in the reciprocal axes of the conventional cell.", "The remaining notes are on the crystal's structure and ground state.", "The gap in r²SCAN is typically 20 to 30% too narrow, by our tests."], "caution": "Some of these results are doubtful; see the notes after them.", "structure": {"cell": {"a": 5.641, "b": 6.65, "c": 9.157, "alpha": 70.23, "beta": 89.02, "gamma": 87.21}, "sites": [["Na", "2i", 0.2255, 0.4085, 0.1192], ["Na", "2i", 0.2699, 0.1571, 0.5055], ["Zr", "2i", 0.2678, 0.8014, 0.2771], ["Ge", "2i", 0.1977, 0.5529, 0.6644], ["Ge", "2i", 0.2755, 0.8536, 0.8561], ["O", "2i", 0.0471, 0.0202, 0.7532], ["O", "2i", 0.1021, 0.504, 0.3409], ["O", "2i", 0.2149, 0.5928, 0.8493], ["O", "2i", 0.2517, 0.7906, 0.5142], ["O", "2i", 0.2793, 0.7969, 0.0545], ["O", "2i", 0.4026, 0.3504, 0.6693], ["O", "2i", 0.4461, 0.0905, 0.2301]], "relaxed_in": "r²SCAN", "starting_structure": "a calculated one from the Materials Project"}, "values": {"conductivity_W_per_m_K": 1.7, "conductivity_by_axis_W_per_m_K": {"a": 1.8, "b": 1.5, "c": 1.7}, "principal_conductivities_W_per_m_K": [1.5, 1.7, 1.9], "isotopically_pure_conductivity_W_per_m_K": 1.7, "conductivity_in_100_nm_grains_W_per_m_K": 1.6, "conductivity_by_axis_within_one_100_nm_grain_W_per_m_K": {"a": 1.7, "b": 1.4, "c": 1.6}, "frequency_below_which_heat_is_carried_in_100_nm_grains_cm-1": {"50%": 71, "90%": 313}, "percent_of_heat_by_the_lowest_three_branches_in_100_nm_grains": 55, "lattice_thermal_diffusivity_mm2_per_s": 0.72, "isochoric_heat_capacity_MJ_per_m3_K": 2.36, "heat_carriers": {"median_free_path_nm": 4.6, "median_speed_km_per_s": 2.4, "median_lifetime_ps": 1.9, "percent_of_heat_capacity_that_carries_half_the_heat": 1.5}, "frequency_below_which_heat_is_carried_cm-1": {"50%": 64, "90%": 292}, "percent_of_heat_by_frequency_cm-1": {"0 to 50": 35, "50 to 100": 33, "100 to 150": 8, "150 to 200": 7, "200 to 250": 4, "250 to 300": 3, "300 to 350": 3, "350 to 400": 2, "400 to 450": 1, "over 450": 4}, "percent_of_heat_by_branch": {"1": 19, "2": 27, "3": 13, "4": 4, "5": 3, "6": 2, "7 to 72": 32}, "modes_that_carry_the_most_heat": [{"branch": 2, "at": "q = (0, 1/7, 0)", "equivalent_wavevectors": 2, "frequency_cm-1": 29, "speed_km_per_s": 3.8, "lifetime_ps": 14, "percent_of_heat": 3.4}, {"branch": 3, "at": "q = (0, 0, 1/5)", "equivalent_wavevectors": 2, "frequency_cm-1": 43, "speed_km_per_s": 4.7, "lifetime_ps": 7.1, "percent_of_heat": 2.7}, {"branch": 3, "at": "q = (0, 1/7, 0)", "equivalent_wavevectors": 2, "frequency_cm-1": 40, "speed_km_per_s": 5.2, "lifetime_ps": 4.9, "percent_of_heat": 2.2}, {"branch": 2, "at": "q = (0, 1/7, 1/5)", "equivalent_wavevectors": 2, "frequency_cm-1": 29, "speed_km_per_s": 3.3, "lifetime_ps": 9.9, "percent_of_heat": 1.9}, {"branch": 1, "at": "q = (1/7, 0, 0)", "equivalent_wavevectors": 2, "frequency_cm-1": 24, "speed_km_per_s": 2.9, "lifetime_ps": 9.9, "percent_of_heat": 1.7}, {"branch": 2, "at": "q = (1/7, 0, −1/5)", "equivalent_wavevectors": 2, "frequency_cm-1": 41, "speed_km_per_s": 3.6, "lifetime_ps": 8.1, "percent_of_heat": 1.7}, {"branch": 2, "at": "q = (1/7, 0, 0)", "equivalent_wavevectors": 2, "frequency_cm-1": 31, "speed_km_per_s": 3.6, "lifetime_ps": 6.2, "percent_of_heat": 1.6}, {"branch": 3, "at": "q = (1/7, 0, 0)", "equivalent_wavevectors": 2, "frequency_cm-1": 51, "speed_km_per_s": 5.4, "lifetime_ps": 2.7, "percent_of_heat": 1.6}], "heat_capacity_weighted_anharmonic_linewidth_percent_of_frequency": 4.7, "cubic_forces_at_classical_thermal_displacements_percent_of_harmonic": 16, "four_phonon_percent_of_heat_carrying_phonons_scattering": 24, "tunnelling_percent_of_conductivity": 38}, "ground_state": {"method": "r²SCAN", "program": "dft", "energy_above_hull_meV_per_atom": 0, "magnetic_order": "none"}, "notes_on_the_results": {"notes": ["The direction of the lowest principal value lies 11° from b.", "The conductivity would be 26% higher without four-phonon scattering, and unchanged in the relaxation-time approximation.", "Our own correction for the longest sound waves, which phono3py's mesh samples poorly, gives 8% of the conductivity.", "The grains' walls are taken to scatter every phonon. The conductivity in grains includes 0.64 W/(m K) of tunnelling, which was calculated again with the walls' scattering added to the modes' widths. The values by axis within one grain include tunnelling.", "Tunnelling isn't calculated again for the mean values without four-phonon scattering and with one isotope of each element, but is held at 0.64 W/(m K).", "By the fitted force constants, the lowest optical mode at Γ is 57 cm⁻¹, with 54% of its kinetic energy on O (17% on O1 and 15% on O5), 18% on Na (15% on Na2), 15% on Ge and 13% on Zr; and the lowest mode of the waves that double the cell, at q = (1/2, 1/2, 0), is 41 cm⁻¹, with 44% of its kinetic energy on O (12% on O5), 21% on Ge (12% on Ge1), 21% on Na (15% on Na1) and 15% on Zr. A mode can be low because its atoms are heavy, so these shares needn't show which atom is held most loosely.", "At 300 K its phonons are strongly damped. Heat then also shifts their frequencies, which is left out, and can change the value by a third or more.", "A separate calculation of its harmonic spectrum, by frozen waves, found no imaginary mode at its own wavevectors."]}, "run_times": {"this_property": ["Drawing of randomly displaced supercells: 5 s on 4 vCPUs (AMD EPYC).", "r²SCAN single point, 144 runs: from 5 s (72 atoms, 4 k-points) to 44 s (120 atoms, 6 k-points) on 16 vCPUs, summing to 36 min.", "r²SCAN single point, 2 runs (72 atoms, 3 k-points): 15 to 19 s each on 4 vCPUs (AMD EPYC).", "r²SCAN DFPT permittivity and Born charges with their ground state (24 atoms, 36 k-points, further k-points of its own for the field's response): 32 s on 16 vCPUs (AMD EPYC).", "phono3py and FourPhonon, phonon Boltzmann transport with three-phonon scattering and randomly sampled four-phonon processes, after a fit of force constants to given forces (24 atoms, 245 three-phonon q-points): 20 min on 16 vCPUs (AMD EPYC).", "Together these used 15 vCPU-hours."]}}